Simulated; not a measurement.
{"formula": "CoRh6Pt", "space_group": "P4/mmm", "property": "plasma frequency and Fermi velocity", "method": {"name": "r²SCAN", "program": "The DFT code and BoltzTraP2 26.3.1", "known_error": "In our tests on 28 metals, its plasma frequencies missed the measured ones by 13% in the median and were mostly too high, most of all in the magnets Fe and FeSn, at 1.7 and 2.6 times the measured."}, "notes": ["The sums over the Fermi surface are at 300 K, without spin–orbit coupling. The plasma frequency is Drude's, unscreened. All electrons are taken to have one mean free path λ, which isn't calculated. Correlations that make electrons heavier are left out.", "These are the figures of the magnetic order that is given, and can change much with that order.", "The remaining notes are on the crystal's structure and ground state.", "r²SCAN puts the magnetic metals Cr, Fe and Co too low in energy beside many of their compounds, so one that has been made can seem unstable, most of all where that element is among its competing phases.", "r²SCAN can give a metal moments that are too large, or that the real one lacks, and can choose the wrong order."], "caution": "Some of these results are doubtful; see the notes after them.", "structure": {"cell": {"a": 3.806, "c": 7.564}, "sites": [["Co", "1a", 0, 0, 0], ["Rh", "1c", 0.5, 0.5, 0], ["Rh", "1d", 0.5, 0.5, 0.5], ["Rh", "4i", 0, 0.5, 0.2422], ["Pt", "1b", 0, 0, 0.5]], "relaxed_in": "r²SCAN", "starting_structure": "a calculated one from the Alexandria database"}, "values": {"plasma_frequency_eV": 4.99, "rms_fermi_velocity_1e5_m_per_s": 3.61, "resistivity_times_mean_free_path_1e-16_ohm_m2": 7.93, "lowest_plasma_frequency_eV": 3.86, "highest_plasma_frequency_eV": 5.46, "resistivity_times_mean_free_path_along_best_axis_1e-16_ohm_m2": 6.91, "resistivity_times_mean_free_path_along_worst_axis_1e-16_ohm_m2": 11.2}, "ground_state": {"method": "r²SCAN", "program": "dft", "energy_above_hull_meV_per_atom": 34, "magnetic_order": "antiferromagnetic"}, "notes_on_the_results": {"notes": ["The plasma frequency is 5.46 eV in the ab plane and 3.86 along c, with a root mean square of 4.99. On their own k-mesh, these sums have 1.00 states per eV and atom at the Fermi level.", "The resistivity times λ is 6.91 × 10⁻¹⁶ Ω m² in the ab plane and 11.2 along c, with a harmonic mean of 7.93.", "A check of the slopes at some points suggests that the interpolation makes the plasma frequency about 3% too low."]}, "run_times": {"this_property": ["r²SCAN single point with band energies, 74 runs (16 atoms, 392 k-points, spin-polarised): from 24 s (bands at 45 k-points) to 3.5 min (bands at 298 k-points) on 16 vCPUs, summing to 1.9 h.", "BoltzTraP2, band interpolation and Boltzmann transport, 5 runs (16 atoms): from 6 s (42 bands, 45 irreducible k-points) to 39 s (44 bands, 1,586 irreducible k-points) on 4 vCPUs (AMD EPYC), summing to 73 s.", "BoltzTraP2, band interpolation and Boltzmann transport, 2 runs (16 atoms, 44 bands): 99 s (4,075 irreducible k-points) and 12 min (11,025 irreducible k-points) on 32 vCPUs (AMD EPYC).", "Together these used 37 vCPU-hours."]}}